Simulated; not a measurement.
{"formula": "ScMgZr", "space_group": "P4/nmm", "property": "optical response and colour of a metal", "method": {"name": "r²SCAN", "program": "dft", "known_error": "In our tests on 21 metals, its reflectance near 633 nm missed the measured one by 4 percentage points in the median, but by 19 to 28 in copper, TiN and AuAl₂, and in an earlier test by 38 in VN."}, "notes": ["The spectrum is that of independent particles, without local fields or spin–orbit coupling. The free electrons' damping isn't calculated, but taken as 0.1 eV. The transitions between bands are smeared by 0.1 eV, and their lifetimes, which would smooth peaks and dips, are left out.", "A reflectance is a flat surface's at normal incidence, and the colour is that of its mirror reflection in daylight. They and ε are means over polarisations. The film is free-standing and has that mean ε, and the sunlight is AM1.5G. The sphere is far smaller than the wavelength, and a value for a range is a mean over photon energy. The dip is the lowest clear local minimum from 390 to 750 nm, and its place is only rough.", "The lowest plasmon is taken as the first energy at which ε₁ rises through zero with an ε₂ under 2, or under 5 if that zero is sharp. The strongest peak of energy loss can lie far higher. Over 8 eV ε₁ often grazes zero, so the plasmon can be many eV wide, and another zero could have counted. Its energy hasn't been tested against measurement."], "caution": "The crystal's structure or ground state is in some doubt; see the notes after the results.", "values": {"unscreened_plasma_energy_of_free_electrons_eV": 3.32, "least_unscreened_plasma_energy_over_polarisations_eV": 1.89, "polarisation_of_plasmon_and_onset": "across c", "lowest_plasmon_eV": 13.83, "interband_onset_eV": null, "reflectance_percent": {"450 nm": 51, "550 nm": 60, "633 nm": 63, "650 nm": 64}, "permittivity_at_633_nm": {"ε1": -8.3, "ε2": 19}, "dip_in_reflectance": {"wavelength_nm": 440, "reflectance_percent": 51}, "interband_ε2": {"0.5 eV": 90, "0.75 eV": 62, "1 eV": 47, "1.25 eV": 36, "1.5 eV": 29, "2 eV": 18, "3 eV": 15, "5 eV": 5.0}, "plasmonic_quality_−ε1/ε2_at_633_nm": 0.44, "colour_CIELAB": {"L*": 82, "a*": -1, "b*": 7, "C*": 7}, "sunlight_absorbed_by_an_opaque_piece_percent": 35, "daylight_through_a_10_nm_film_percent": 25, "width_of_hyperbolic_range_eV": 0.0, "absorption_of_a_small_sphere_in_water_um2_per_um3": {"400 to 700 nm": 17, "700 to 1350 nm": 4.3}, "mean_interband_ε2_from_800_to_2500_nm": 51}, "structure": {"origin_choice": 2, "cell": {"a": 3.236, "c": 13.414}, "sites": [["Sc", "2c", 0.25, 0.25, 0.2489], ["Mg", "2c", 0.25, 0.25, 0.579], ["Zr", "2c", 0.25, 0.25, 0.9144]], "relaxed_in": "r²SCAN", "starting_structure": "a calculated one from the Alexandria database"}, "ground_state": {"method": "r²SCAN", "program": "dft", "energy_above_hull_meV_per_atom": 19, "magnetic_order": "none"}, "notes_on_the_results": {"notes": ["The free electrons' plasma energy is 3.32 eV (3.8 across c and 1.9 along c). The plasmon is given for light polarised across c, where the crystal conducts best. With the transitions between bands, the lowest plasmon lies at 13.83 eV, where that polarisation's ε₁ rises through zero and ε₂, with the free electrons' part, is 0.36.", "For light polarised across c, the ε₂ of the transitions between bands is already over 1 at 0.3 eV, the lowest energy that is looked at, so no onset is given. A clear window, in which it stays under 1 just above the plasmon, is looked for only where the plasmon lies under 5 eV.", "At 633 nm, depending on the polarisation, it reflects 64% across c and 61% along c, a contrast of 3 points.", "The absorption of a small sphere of it in water has no strong, clear peak between 0.5 and 5 eV, but rises to 104 μm² per μm³ by 5 eV. The sphere's plasmon needs ε₁ near −3.5 and a small ε₂.", "From 0.3 eV, the lowest energy that is looked at, to 1.07 eV, ε₁ is negative for one polarisation and positive for another. But to count as hyperbolic it has to be larger in size than ε₂ in both, and no such range is 0.05 eV wide. Within that stretch it comes nearest at 0.31 eV, where ε is −82 + 145i across c and 49 + 90i along c.", "The remaining notes are on the crystal's structure and ground state.", "Another structure of this formula, one from Alexandria in space group I4mm, lies 10 meV per atom below the crystal."]}, "run_times": {"this_property": ["r²SCAN single point with independent-particle optics (6 atoms, 400 k-points, 94 bands, k·p interpolation between the k-points): 44 s on 4 vCPUs (AMD EPYC)."]}}